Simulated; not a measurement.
{"formula": "FrHfCl14", "space_group": "P1", "property": "relaxed structure and formation energy", "method": {"name": "r²SCAN+rVV10", "program": "dft", "known_error": "On compounds with a large volume per atom in our tests, it missed measured formation enthalpies by 0.06 eV per atom and volumes by 1.7% on average."}, "notes": ["The values with spin–orbit coupling rest on a further run, with no atom moved and the spins started along c. All the others leave it out.", "The hull is built from a list of measured and predicted phases of these elements, in the same method. Most of those were relaxed by a learned potential and then loosely by DFT, which in a few left the potential's cell as it was.", "The states at the Fermi level are averaged over about 0.1 eV.", "A label such as Cl1 counts that element's sites, in the structure's order.", "The formation energy is relative to bcc Fr (a calculated form, as the solid has never been made), hcp Hf and Cl₂ molecules.", "Nearly all the compounds of Fr from which the hull is built are copies of like elements' compounds, so a missing competing phase is likelier than usual.", "Francium has no stable isotope, so this crystal is radioactive.", "Without a U, r²SCAN+rVV10 can turn an insulating oxide or halide with moments into a metal.", "r²SCAN+rVV10 can give a metal moments that are too large, or that the real one lacks, and can choose the wrong order."], "caution": "Some of these results are doubtful; see the notes after them.", "structure": {"cell": {"a": 9.145, "b": 8.503, "c": 8.325, "alpha": 96.69, "beta": 116.22, "gamma": 115.98}, "sites": [["Fr", "1a", 0, 0, 0], ["Hf", "1a", 0.3733, 0.7709, 1.0082], ["Cl", "1a", 0.0921, 0.5026, 0.3103], ["Cl", "1a", 0.2535, 0.4447, 0.9785], ["Cl", "1a", 0.2359, 1.197, 0.7015], ["Cl", "1a", 0.2625, 0.8053, 0.2294], ["Cl", "1a", 0.5393, 0.3564, 0.3654], ["Cl", "1a", 0.4966, 0.759, 0.808], ["Cl", "1a", 0.5013, 0.1106, 0.066], ["Cl", "1a", 0.5323, 0.52, 0.5547], ["Cl", "1a", 0.7536, 0.2653, 0.8271], ["Cl", "1a", 0.6909, 0.8711, 0.3033], ["Cl", "1a", 0.7323, 1.1072, 0.6069], ["Cl", "1a", 0.9516, 0.2683, 0.3531], ["Cl", "1a", 1.0648, 0.6893, 0.7402], ["Cl", "1a", 1.2382, 1.0249, 0.516]], "relaxed_in": "r²SCAN+rVV10", "before_relaxation": {"source": "a guess, made by putting other elements into another crystal's structure, with its cell estimated from like compounds, by learned potentials and a fit to DFT's volumes", "space_group": "P1", "cell": {"a": 8.156, "b": 8.591, "c": 9.33, "alpha": 100.8, "beta": 110.02, "gamma": 102.98}, "sites": [["Fr", "1a", 0, 0, 0], ["Hf", "1a", 0.2151, 0.6115, 0.8285], ["Cl", "1a", 0.1427, 0.4671, 0.5498], ["Cl", "1a", 0.1943, 0.3484, 0.9015], ["Cl", "1a", 0.2485, 0.8849, 0.7667], ["Cl", "1a", 0.3001, 0.7638, 0.1051], ["Cl", "1a", 0.4289, 0.4262, 0.2387], ["Cl", "1a", 0.5452, 0.6582, 0.8738], ["Cl", "1a", 0.6094, 0.1141, 0.0627], ["Cl", "1a", 0.6121, 0.4787, 0.4663], ["Cl", "1a", 0.6686, 0.0991, 0.6672], ["Cl", "1a", 0.774, 0.7269, 0.1772], ["Cl", "1a", 0.7998, 0.9706, 0.5679], ["Cl", "1a", 0.8293, 0.2533, 0.2682], ["Cl", "1a", 0.8923, 0.5764, 0.777], ["Cl", "1a", 0.9739, 0.7864, 0.4042]]}}, "values": {"formation_energy_eV_per_atom": -1.046, "energy_above_hull_meV_per_atom": 81, "band_gap_eV": 0.0, "states_at_fermi_level_per_eV_per_atom": 0.49, "unenhanced_sommerfeld_coefficient_mJ_per_K2_per_mol_of_atoms": 1.15, "density_g_per_cm3": 3.09, "volume_Å3_per_atom": 30.12, "magnetic_order": "ferromagnetic", "kind_of_order_is_decided_in_this_method": true, "net_moment_μB_per_formula_unit": 1.0, "formation_energy_with_spin_orbit_eV_per_atom": -1.045, "band_gap_with_spin_orbit_eV": 0.0, "states_at_fermi_level_with_spin_orbit_per_eV_per_atom": 0.5, "dimensions_of_bonding": 3, "is_polar": true, "nearest_neighbours_Å": {"Cl–Cl": 2.01, "Hf–Cl": 2.4, "Fr–Cl": 3.51}, "neighbours": {"Fr": "12 Cl at 3.51 to 4.02 Å [1 more Cl at 4.24 Å]", "Hf": "6 Cl at 2.40 to 2.51 Å [HfCl₆ octahedron, angles 87 to 94°]", "Cl1": "2 Cl at 2.02 and 2.71 Å (176° apart)", "Cl2, Cl6 and Cl13": "1 Hf at 2.40 to 2.43 Å and 1 Fr at 3.52 to 3.63 Å", "Cl3, Cl5, Cl8, Cl9, Cl11, Cl12 and Cl14": "1 Cl at 2.01 to 2.02 Å and 1 Fr at 3.62 to 4.02 Å", "Cl4": "1 Hf at 2.51 Å, 1 Cl at 2.71 Å (Hf–Cl–Cl 118°) and 1 Fr at 3.51 Å", "Cl7": "1 Hf at 2.48 Å and 1 Fr at 4.01 Å", "Cl10": "1 Hf at 2.50 Å"}, "lowest_mixture_of_other_formulas": [{"formula": "Cl2", "space_group": "Cmce", "share_of_atoms": 0.562, "formation_energy_eV_per_atom": -0.207, "structure_is_from": "the Materials Project"}, {"formula": "FrHf2Cl9", "space_group": "P2/c", "share_of_atoms": 0.25, "formation_energy_eV_per_atom": -2.253, "structure_is_by_analogy": true}, {"formula": "Fr2HfCl6", "space_group": "Fm-3m", "share_of_atoms": 0.188, "formation_energy_eV_per_atom": -2.384, "structure_is_by_analogy": true}], "energy_above_that_mixture_meV_per_atom": 81}, "notes_on_the_results": {"notes": ["DFT reaches this structure both by itself and after a learned potential has taken the relaxation's first steps. No distortion of lower symmetry was looked for, except any that an order of spins or orbitals brings, so the crystal may be unstable against one.", "The crystal's relaxation moved far from the starting structure.", "The crystal's strongest bonds, judged by their lengths, formed layers before its relaxation, and now form a three-dimensional network. A bond that joins them, Fr–Cl, has shortened from 5.42 to 3.78 Å.", "Another structure of this formula, one built by analogy with a form of CsHfCl₁₄, in space group P1 too but with its atoms arranged differently, lies 11 meV per atom above the crystal.", "Any gap is under 0.05 eV. Its Fermi level lies about 0.2 eV below a gap of about 2.7 eV, with 1 hole between them for every 16 atoms."]}, "run_times": {"relaxation_and_ground_state": ["The learned potential PET-MAD, first guess at the structure, which DFT may not use (16 atoms): 16 s on 4 vCPUs (Intel Xeon).", "r²SCAN+rVV10 single point, 13 runs (16 atoms): from 35 s (48 k-points, light settings) to 11 min (6×6×6 k-mesh, spin-polarised) on 16 vCPUs (Intel Xeon), summing to 36 min.", "r²SCAN+rVV10 relaxation, unconverged, 2 runs (16 atoms, spin-polarised): 68 min (48 k-points, 40 steps) and 72 min (80 k-points, 30 steps) on 16 vCPUs (Intel Xeon).", "r²SCAN+rVV10 relaxation, 5 runs (16 atoms, spin-polarised): from 2.8 min (3×3×3 k-mesh, 2 steps) to 43 min (96 k-points, 16 steps) on 16 vCPUs (Intel Xeon), summing to 1.9 h.", "r²SCAN+rVV10 single point with band energies, 2 runs (16 atoms, 6×6×6 k-mesh, spin-polarised): 9.2 min (bands at 66 k-points) and 9.8 min (bands at 258 k-points) on 16 vCPUs (Intel Xeon).", "r²SCAN+rVV10 single point with density of states (16 atoms, 48 k-points, 384-point k-mesh for the density of states, spin-polarised): 4.3 min on 16 vCPUs (Intel Xeon).", "r²SCAN+rVV10+SOC single point with density of states (16 atoms, 48 k-points, 384-point k-mesh for the density of states): 41 min on 16 vCPUs (Intel Xeon).", "Together these used 95 vCPU-hours."]}}